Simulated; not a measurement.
{"material": "amorphous SiO₂/largely crystalline HfO₂ with an oxide layer of 75% Be and 25% Ca", "family": "dipole layers between amorphous silica and largely crystalline hafnia", "design": {"dopant": "Be", "codopant": "Ca", "share": 25}, "added_cations_1e14_per_cm2": {"Be": 5.44, "Ca": 1.81}, "method": "Learned potentials made this structure. NEP89 quenched the two films, and PET-MAD relaxed them, and then, with every mass set to 25 u, melted the middle of the stack at 5000 K, held it at 3200 K for 4.5 ps, cooled it to 1400 K in 9 ps and then to 100 K, and relaxed it. r²SCAN at 500 eV (PAW, Γ point, dipole correction) then relaxed it for up to 12 steps, towards 0.12 eV/Å. Atoms tagged 0 stayed where the potentials put them, and those tagged 2 moved as one body. The undoped stacks' and crystalline oxides' values were calculated beforehand in the DFT code, with the same PAW files. A threshold shift is the vacuum step of a blank, which is the same stack with a layer of HfO₂, less this stack's.", "check_against_measurements": "This method missed its check: for six elements, differences between mean shifts were 0.32 V off, where 0.25 was allowed and predicting no change gives 0.44. That supports a large change's direction, and not its size. The other quantities are unchecked. No measured shift was compared for Be. No measured shift was compared for Ca.", "limits": "There is no silicon channel, gate metal or fixed charge, and the layer was put at the interface by hand. The potentials have no explicit long-range electrostatics. PET-MAD's energies favour large dipoles more than r²SCAN's do, so it probably exaggerates differences between layers. The slab's free faces can set its gap. The melt's height is fixed by an assumed volume for each oxide, which the added thickness mostly repeats.", "note": "This is one small glass. Its step scatters from glass to glass by 0.6 to 1.2 V, depending on the layer, so only the mean of many is a prediction. A state's shares are as the DFT code divides it among the atoms, and another division would give other shares.", "zero_of_the_shifts": "The blank only adds HfO₂ to HfO₂, which should shift nothing, yet its vacuum step lies 0.26 ± 0.05 V from that of the stack with no layer, for an unknown cause. So the zero of these shifts is unsure by about that much, and those from the blank were mostly more negative than the measured ones. This layer's mean shift is negative from the blank and positive from the stack with no layer, so the calculation doesn't show which way it moves a threshold.", "threshold_shift_of_all_cells_V": {"mean": -0.222, "standard_error": 0.069, "cells": 128, "mean_from_the_stack_with_no_layer": 0.042}, "r2SCAN": {"vacuum_step_hafnia_less_silica_eV": -1.401, "slab_gap_eV": 4.431, "highest_filled_state_shares": {"Si": 0.0, "O": 0.95, "Hf": 0.05, "Be": 0.0, "Ca": 0.0}, "lowest_empty_state_shares": {"Si": 0.0, "O": 0.41, "Hf": 0.58, "Be": 0.0, "Ca": 0.0}, "threshold_shift_V": -0.143, "largest_force_left_eV_per_angstrom": 0.115, "dopants": {"Be": {"effective_coordination_number": 3.06, "oxygen_bond_angstrom": 1.561, "share_of_its_oxygens_on_Si": 0.35, "share_of_its_oxygens_on_Hf": 0.76}, "Ca": {"effective_coordination_number": 5.03, "oxygen_bond_angstrom": 2.438, "share_of_its_oxygens_on_Si": 0.5, "share_of_its_oxygens_on_Hf": 0.67}}, "Si_O_Si_bridges": 43, "oxygens_on_one_Si": 10, "O_O_bonds": 0}, "structure_from_the_learned_potentials": {"cell_angstrom": [10.5, 10.5, 28.0], "elements": "Si O Si Si Si O O O O Si O O Si O O O O O Si O O Si O O Si Si O Si O Si O O O O Si O O Si O Si O O O Si Si O Si Si Si O Si O O O Si O O O O O O O O Si O O O O O Si O O Hf O Hf O O O O O O Hf O O O Hf Hf O Hf O O Hf Hf Hf O O Hf O Hf O O Hf Hf Hf O Hf O O O Hf O O Hf Hf Hf O O O O O O Hf O O Hf O O O O O O O O O O Hf O O Hf Hf O O O O O Be O Be O Ca O O Be Be O O Ca Be O Be", "tags": "0000100111000100000111001101100111011011100001101100001110011011110010002212121222122121222221112111211221222211221221211221112222211111121111111111111111111111", "positions_angstrom": [[8.664, 9.329, 6.351], [10.185, 8.838, 6.29], [7.684, 6.596, 6.204], [7.259, 2.282, 8.63], [7.846, 8.775, 11.779], [2.057, 10.131, 6.272], [5.978, 1.662, 7.836], [2.381, 5.94, 11.353], [6.697, 6.463, 16.587], [2.728, 2.335, 9.252], [9.453, 3.037, 5.357], [3.985, 9.291, 7.747], [4.941, 5.082, 6.377], [10.202, 10.198, 9.771], [10.035, 4.465, 7.606], [1.264, 8.725, 8.335], [8.048, 9.364, 7.871], [1.68, 3.224, 8.403], [7.469, 8.053, 8.67], [3.907, 10.026, 12.768], [3.568, 7.31, 9.514], [3.704, 8.32, 16.94], [6.226, 5.941, 5.861], [8.746, 0.332, 5.74], [5.178, 4.342, 9.318], [3.822, 6.478, 10.888], [8.416, 2.32, 7.514], [9.17, 0.649, 10.586], [4.099, 3.151, 9.472], [5.539, 1.998, 6.29], [4.389, 0.881, 6.02], [10.474, 5.906, 12.349], [0.363, 7.63, 10.477], [7.928, 1.352, 9.801], [3.386, 0.126, 7.061], [2.119, 1.971, 10.722], [0.408, 4.996, 9.995], [2.026, 5.938, 6.224], [8.567, 10.218, 11.768], [4.861, 9.049, 11.882], [6.679, 3.67, 9.279], [6.88, 1.986, 5.367], [7.811, 8.13, 5.602], [4.512, 8.522, 9.048], [0.859, 4.606, 8.52], [10.008, 1.836, 11.326], [1.048, 1.921, 11.957], [1.22, 8.806, 6.714], [0.818, 6.178, 11.02], [4.929, 5.319, 10.595], [9.922, 4.499, 5.977], [8.8, 5.603, 5.582], [1.813, 5.718, 7.825], [5.887, 7.891, 8.529], [9.053, 6.258, 13.013], [0.961, 3.019, 13.068], [6.386, 9.066, 12.425], [4.932, 5.23, 7.98], [3.539, 5.602, 5.758], [2.115, 9.518, 10.755], [5.121, 8.281, 16.077], [0.9, 5.006, 5.461], [4.879, 9.488, 10.311], [0.887, 9.052, 9.857], [7.827, 8.147, 10.264], [8.643, 7.818, 12.829], [4.967, 3.49, 6.066], [1.839, 7.519, 5.971], [0.697, 0.374, 16.894], [8.409, 1.913, 5.943], [7.998, 6.759, 7.818], [3.024, 1.074, 8.304], [6.26, 5.295, 21.117], [7.372, 3.545, 20.827], [5.117, 0.13, 18.553], [10.093, 0.042, 20.629], [0.916, 6.952, 16.87], [7.702, 1.796, 22.641], [0.848, 1.802, 18.974], [4.894, 1.792, 22.593], [10.092, 3.538, 20.625], [3.596, 0.042, 22.216], [3.097, 3.795, 18.17], [2.124, 0.041, 20.824], [7.374, 0.047, 20.827], [0.718, 0.401, 14.813], [1.008, 1.792, 21.106], [6.36, 1.78, 15.246], [1.01, 8.792, 21.109], [2.452, 8.793, 22.639], [2.451, 1.795, 22.632], [8.848, 3.542, 22.214], [1.01, 5.291, 21.107], [9.8, 3.362, 18.31], [8.86, 1.424, 18.123], [5.455, 5.751, 13.792], [6.261, 8.796, 21.115], [5.926, 8.509, 18.882], [10.088, 7.124, 18.433], [5.722, 5.389, 19.011], [4.844, 0.045, 20.633], [4.926, 5.983, 15.585], [2.075, 5.32, 17.315], [8.847, 0.044, 22.216], [7.704, 5.293, 22.643], [2.128, 1.96, 17.275], [10.146, 1.793, 22.585], [4.894, 5.294, 22.592], [2.122, 7.042, 20.825], [6.258, 1.795, 21.116], [2.665, 8.497, 15.724], [5.42, 4.087, 16.447], [3.596, 7.041, 22.217], [3.594, 3.542, 22.216], [10.154, 10.4, 18.575], [10.091, 7.041, 20.625], [4.894, 8.792, 22.589], [8.52, 3.32, 16.66], [2.451, 5.292, 22.638], [3.771, 6.896, 17.823], [4.079, 1.601, 17.596], [8.85, 7.043, 22.217], [7.704, 8.799, 22.643], [6.467, 10.446, 17.138], [5.041, 3.555, 18.417], [7.913, 5.271, 12.446], [4.843, 7.043, 20.632], [10.146, 5.29, 22.582], [4.843, 3.542, 20.634], [2.123, 3.544, 20.821], [10.146, 8.788, 22.585], [0.878, 5.464, 19.013], [0.791, 8.744, 19.006], [9.519, 1.397, 14.805], [6.098, 1.918, 19.048], [7.163, 8.462, 17.149], [0.827, 3.602, 16.964], [7.372, 7.046, 20.832], [8.002, 1.185, 16.207], [8.281, 5.338, 16.186], [3.543, 9.603, 17.88], [2.447, 1.321, 15.368], [8.96, 7.403, 16.549], [8.748, 8.892, 18.495], [9.017, 5.293, 18.136], [2.497, 10.145, 12.058], [3.042, 5.459, 15.619], [5.007, 6.864, 19.023], [7.262, 4.189, 14.636], [9.354, 3.39, 13.493], [9.349, 5.778, 14.543], [4.354, 7.519, 11.991], [6.747, 5.068, 13.441], [1.25, 8.012, 15.782], [8.264, 9.646, 15.751], [1.363, 0.475, 12.772], [4.523, 0.27, 15.073], [9.335, 8.57, 15.547], [0.229, 8.893, 14.992], [6.272, 3.296, 15.407]]}, "structure_after_r2SCAN": {"cell_angstrom": [10.5, 10.5, 28.0], "elements": "Si O Si Si Si O O O O Si O O Si O O O O O Si O O Si O O Si Si O Si O Si O O O O Si O O Si O Si O O O Si Si O Si Si Si O Si O O O Si O O O O O O O O Si O O O O O Si O O Hf O Hf O O O O O O Hf O O O Hf Hf O Hf O O Hf Hf Hf O O Hf O Hf O O Hf Hf Hf O Hf O O O Hf O O Hf Hf Hf O O O O O O Hf O O Hf O O O O O O O O O O Hf O O Hf Hf O O O O O Be O Be O Ca O O Be Be O O Ca Be O Be", "tags": "0000100111000100000111001101100111011011100001101100001110011011110010002212121222122121222221112111211221222211221221211221112222211111121111111111111111111111", "positions_angstrom": [[8.664, 9.329, 6.351], [10.185, 8.838, 6.29], [7.684, 6.596, 6.204], [7.259, 2.282, 8.63], [7.805, 8.8, 11.773], [2.057, 10.131, 6.272], [5.978, 1.662, 7.836], [2.369, 5.955, 11.361], [6.472, 6.479, 16.399], [2.735, 2.34, 9.242], [9.453, 3.037, 5.357], [3.985, 9.291, 7.747], [4.941, 5.082, 6.377], [10.18, 10.184, 9.751], [10.035, 4.465, 7.606], [1.264, 8.725, 8.335], [8.048, 9.364, 7.871], [1.68, 3.224, 8.403], [7.469, 8.053, 8.67], [3.859, 10.09, 12.708], [3.565, 7.313, 9.511], [3.494, 8.335, 16.712], [6.226, 5.941, 5.861], [8.746, 0.332, 5.74], [5.177, 4.35, 9.321], [3.81, 6.493, 10.894], [8.416, 2.32, 7.514], [9.153, 0.639, 10.556], [4.102, 3.156, 9.477], [5.539, 1.998, 6.29], [4.389, 0.881, 6.02], [10.426, 5.935, 12.321], [0.352, 7.628, 10.461], [7.893, 1.321, 9.786], [3.386, 0.126, 7.061], [2.121, 1.971, 10.704], [0.41, 4.992, 9.995], [2.026, 5.938, 6.224], [8.567, 10.223, 11.76], [4.825, 9.1, 11.854], [6.678, 3.669, 9.285], [6.88, 1.986, 5.367], [7.811, 8.13, 5.602], [4.512, 8.522, 9.048], [0.859, 4.606, 8.52], [9.98, 1.862, 11.24], [1.008, 1.956, 11.898], [1.22, 8.806, 6.714], [0.808, 6.182, 11.014], [4.921, 5.334, 10.596], [9.922, 4.499, 5.977], [8.8, 5.603, 5.582], [1.813, 5.718, 7.825], [5.887, 7.891, 8.529], [8.978, 6.256, 12.931], [0.899, 3.077, 12.978], [6.348, 9.123, 12.408], [4.932, 5.23, 7.98], [3.539, 5.602, 5.758], [2.106, 9.52, 10.727], [4.912, 8.296, 15.848], [0.9, 5.006, 5.461], [4.87, 9.519, 10.284], [0.873, 9.049, 9.849], [7.811, 8.158, 10.267], [8.564, 7.827, 12.839], [4.967, 3.49, 6.066], [1.839, 7.519, 5.971], [0.513, 0.353, 16.72], [8.409, 1.913, 5.943], [7.998, 6.759, 7.818], [3.024, 1.074, 8.304], [6.036, 5.299, 20.901], [7.148, 3.549, 20.61], [4.924, 0.137, 18.343], [9.869, 0.047, 20.413], [0.704, 6.946, 16.648], [7.478, 1.8, 22.424], [0.625, 1.809, 18.769], [4.67, 1.797, 22.376], [9.868, 3.542, 20.409], [3.372, 0.046, 22.0], [2.898, 3.813, 17.928], [1.9, 0.046, 20.608], [7.15, 0.052, 20.611], [0.525, 0.367, 14.676], [0.784, 1.796, 20.89], [6.164, 1.808, 15.046], [0.786, 8.797, 20.892], [2.228, 8.798, 22.422], [2.227, 1.799, 22.416], [8.624, 3.547, 21.998], [0.786, 5.295, 20.891], [9.585, 3.353, 18.118], [8.65, 1.394, 17.91], [5.353, 5.753, 13.613], [6.037, 8.801, 20.899], [5.713, 8.526, 18.663], [9.886, 7.114, 18.214], [5.491, 5.396, 18.793], [4.62, 0.05, 20.416], [4.723, 6.013, 15.367], [1.836, 5.289, 17.056], [8.623, 0.049, 21.999], [7.48, 5.298, 22.427], [1.923, 1.964, 17.094], [9.922, 1.798, 22.369], [4.67, 5.298, 22.375], [1.898, 7.047, 20.609], [6.034, 1.8, 20.9], [2.45, 8.484, 15.498], [5.261, 4.112, 16.233], [3.372, 7.046, 22.001], [3.37, 3.547, 22.0], [9.928, 10.382, 18.376], [9.867, 7.046, 20.409], [4.67, 8.796, 22.372], [8.267, 3.31, 16.513], [2.227, 5.296, 22.421], [3.568, 6.922, 17.605], [3.884, 1.619, 17.402], [8.626, 7.047, 22.0], [7.48, 8.803, 22.426], [6.245, 10.456, 16.9], [4.836, 3.561, 18.195], [7.838, 5.324, 12.288], [4.619, 7.047, 20.416], [9.922, 5.295, 22.366], [4.619, 3.547, 20.417], [1.899, 3.548, 20.604], [9.922, 8.792, 22.368], [0.675, 5.46, 18.79], [0.576, 8.736, 18.789], [9.357, 1.412, 14.643], [5.899, 1.925, 18.83], [6.95, 8.472, 16.929], [0.594, 3.581, 16.745], [7.148, 7.05, 20.616], [7.796, 1.189, 16.003], [8.04, 5.324, 16.019], [3.35, 9.639, 17.628], [2.24, 1.332, 15.21], [8.743, 7.395, 16.334], [8.53, 8.881, 18.286], [8.799, 5.287, 17.95], [2.452, 10.201, 12.004], [2.851, 5.448, 15.396], [4.785, 6.866, 18.805], [7.132, 4.16, 14.418], [9.281, 3.402, 13.382], [9.224, 5.709, 14.443], [4.315, 7.574, 11.975], [6.646, 5.068, 13.248], [1.041, 7.988, 15.558], [8.074, 9.648, 15.542], [1.285, 0.498, 12.69], [4.348, 0.366, 14.967], [9.114, 8.549, 15.308], [0.022, 8.874, 14.795], [6.1, 3.319, 15.186]]}, "run_times": ["melt and quench of 2 cells with the learned potential PET-MAD, 64 runs (160 atoms): 3,147 to 11,234 s each on 4 vCPUs (AMD EPYC, Intel Xeon).", "r²SCAN relaxation, 128 runs (160 atoms): 100 to 1,109 s each on 16 vCPUs (AMD EPYC, Intel Xeon).", "HSE06 single point, 4 runs (160 atoms): 388 to 697 s each on 16 vCPUs (AMD EPYC, Intel Xeon)."]}